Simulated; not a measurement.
{"formula": "Sr10Al4Si6O", "space_group": "Immm", "property": "orbital make-up of the electronic states", "method": {"name": "r²SCAN, with Löwdin's projections of the states", "program": "our DFT code", "known_error": "In our tests on 61 crystals, our DFT code and VASP agreed within 0.05 eV on a centre and 1 point on a share nine times in ten, but another choice of orbitals often changes a share by 10 to 60% of itself, and typically moves a centre by 0.1 eV, or by 0.3 for an early metal's d and 0.7 for a metal's p."}, "notes": ["Our DFT code projects the states on free atoms' orbitals, made orthogonal by Löwdin's method, and our own script averages over energy, so counts and shares are approximate.", "A shell's centre is the mean energy of the middle 80% of its filled states, over all its element's atoms, and its marks are the means around their 10% and 90% points. Its count includes its share of the bonds, so a formally empty shell has one too.", "What a shell has below the lowest energy that is counted, as in the 2s bands of N, O and F, is left out, so its count can be short.", "Energies are from the Fermi level, and states are counted down to −12 eV. A shell may have gaps between its marks, so its centre is a mean and needn't be a level. Weight in a distant band can pull a mark far out, and the centre too.", "Densities of states are of both spins, and are converged to about 5%, except beside narrow peaks and in dips. Those at the Fermi level are averaged over about 0.1 eV, so beside a steep edge they take in its tail.", "The rest of the states lies in shells that aren't named, such as most elements' outer s, or in no orbital, as between the atoms. Most metals' empty p shells aren't projected on, so their neighbours' counts and shares take in part of that weight.", "The empty d shell of Sr is projected on for the shares, and not for the counts.", "The d shell of Sr is wide enough to take in part of the neighbours' states, so its weight at the Fermi level can be too high."], "values": {"filled_shells": {"Al 3p": {"electrons_per_atom": 2.5, "centre_eV": -2.52, "lower_mark_eV": -7.0, "upper_mark_eV": -0.5}, "Si 3p": {"electrons_per_atom": 3.9, "centre_eV": -1.29, "lower_mark_eV": -3.2, "upper_mark_eV": -0.4}, "O 2p": {"electrons_per_atom": 5.4, "centre_eV": -3.64, "lower_mark_eV": -4.0, "upper_mark_eV": -2.8}}, "states_at_the_fermi_level_per_eV_per_atom": 0.16, "mean_states_per_eV_per_atom_in_ranges_from_the_fermi_level": {"−1.5 to 0 eV": 0.71, "−0.3 to 0 eV": 0.34, "0 to 0.3 eV": 0.18, "0 to 1.5 eV": 0.28}, "shares_at_the_fermi_level_percent": {"Sr 4d": 37, "Si 3p": 34, "Al 3p": 22, "the rest": 6}, "states_at_the_fermi_level_per_eV_per_atom_of_its_element": {"Sr 4d": 0.13, "Al 3p": 0.19, "Si 3p": 0.19, "O 2p": 0.008}}, "structure": {"cell": {"a": 4.827, "b": 13.344, "c": 18.454}, "sites": [["Sr", "2a", 0, 0, 0], ["Sr", "2c", 0.5, 0.5, 0], ["Sr", "4g", 0, 0.3137, 0], ["Sr", "4j", 0.5, 0, 0.3451], ["Sr", "8l", 0, 0.1622, 0.1936], ["Al", "8l", 0, 0.3427, 0.4293], ["Si", "4j", 0.5, 0, 0.1456], ["Si", "8l", 0, 0.179, 0.3687], ["O", "2d", 0.5, 0, 0.5]], "relaxed_in": "r²SCAN", "starting_structure": "a calculated one from the Materials Project"}, "ground_state": {"method": "r²SCAN", "program": "our DFT code", "energy_above_hull_meV_per_atom": 11, "magnetic_order": "none"}, "notes_on_the_results": {"notes": ["Within 1.5 eV of the Fermi level the density of states, per eV and atom and averaged over about 0.1 eV, is highest (1.09) at −0.60 eV. It stays above half of that from −1.68 to −0.28 eV. Within 1.5 eV of the Fermi level it is lowest (0.15) at +0.05 eV."]}, "run_times": {"this_property": ["Our DFT code, r²SCAN single point with density of states, 2 runs (21 atoms, 8×8×8 k-mesh, 15×15×15 k-mesh for the density of states): 14 min each on 16 vCPUs (AMD EPYC).", "Of these, the runs added for the analysis of the shells (methods run: r²SCAN) used 3.7 vCPU-hours.", "Of these, the runs added for the analysis of the Fermi level (methods run: r²SCAN) used 3.7 vCPU-hours.", "A calculation may also rest on runs that weren't added for it."]}}